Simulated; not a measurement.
{"series": "Films of Mg2Ni3P (space group R-3m) with diffuse faces", "what_changes": "the face and the current's direction", "about": "These values are gathered from the members' own records, and the series may have further members that aren't given here. A pair of members is compared in the methods that have both. The methods disagree on it if two put it in opposite orders, each by more than any stated margin, and it's otherwise too close to tell if one is within that margin. Signs are counted likewise. A percentage is null where the mean size is within the margin. Agreement between methods doesn't show that they're right.", "quantities": [{"quantity": "the resistivity at 10 nm and 295 K, in µΩ cm", "methods_and_checks": ["Plane-wave PAW DFT, on perfect crystals, each at its functional's own 0 K lattice. Each film or square line is a flawless single crystal at 295 K, with the bulk's bands, and with walls that are assumed to scatter every electron diffusely. Grain boundaries, liners, surface states and confinement are left out, so the narrowest widths only show that model's limit. It's solved in the relaxation-time approximation, in which each state takes the transport time of the nearest patch of the Fermi surface in the bulk's full Boltzmann solution for scattering by phonons. A mean is over 192 evenly spread orientations, as for long grains in series. This model passed its lab check on elemental metals' films. With diffuse faces the main method differed from 16 measured rises in resistivity of thin single-crystal films, of 6 elemental metals and nearly all from one laboratory, by 39% on average (12 too low), where our limit for passing is 50%, and gave about half of the one magnet's. It differed from 12 less certain values by a factor of 1.5 on average. An earlier study of this model missed a stricter limit on more films. Lines are unchecked. No compound has a firm check. The indices count a conventional cell whose a, b and c are 4.93, 4.93 and 10.77 Å."], "members": [{"member": "(0001), with the current along [11-20]", "r²SCAN": 35.2, "PBEsol": 33.6, "RPBE": 38.2}, {"member": "(0001), with the current at right angles to [11-20]", "r²SCAN": 35.2, "PBEsol": 33.6, "RPBE": 38.2}, {"member": "(10-10), with the current along [-12-10]", "r²SCAN": 33.5, "PBEsol": 32.2, "RPBE": 37.0}, {"member": "(10-10), with the current at right angles to [-12-10]", "r²SCAN": 11.6, "PBEsol": 11.0, "RPBE": 13.3}, {"member": "(11-20), with the current along [1-10-1]", "r²SCAN": 18.5, "PBEsol": 17.8, "RPBE": 21.3}, {"member": "(11-20), with the current at right angles to [1-10-1]", "r²SCAN": 25.7, "PBEsol": 24.6, "RPBE": 28.6}, {"member": "(10-11), with the current along [01-1-1]", "r²SCAN": 19.3, "PBEsol": 18.5, "RPBE": 22.0}, {"member": "(10-11), with the current at right angles to [01-1-1]", "r²SCAN": 26.6, "PBEsol": 25.7, "RPBE": 30.0}], "agreement": {"margin": 0.3, "all methods": {"on_each_member's_sign": {"agree": 8, "disagree": 0}, "on_each_pair's_order": {"agree": 27, "disagree": 0, "too_close_to_tell": 1}}, "PBEsol against r²SCAN": {"on_each_member's_sign": {"agree": 8, "disagree": 0}, "on_each_pair's_order": {"agree": 27, "disagree": 0, "too_close_to_tell": 1}, "mean_difference": -1.07, "mean_absolute_difference_as_percent_of_the_mean_size": 4.2, "mean_absolute_difference_in_changes_between_members_as_percent_of_their_mean_size": 4.5}, "RPBE against r²SCAN": {"on_each_member's_sign": {"agree": 8, "disagree": 0}, "on_each_pair's_order": {"agree": 27, "disagree": 0, "too_close_to_tell": 1}, "mean_difference": 2.88, "mean_absolute_difference_as_percent_of_the_mean_size": 11.2, "mean_absolute_difference_in_changes_between_members_as_percent_of_their_mean_size": 5.7}}}]}